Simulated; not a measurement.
{"formula": "Li2CoP2O7", "space_group": "C2/c", "property": "magnetic ordering temperature, exchange couplings and magnons", "method": {"name": "r²SCAN+U (U = 2.3 eV on Co) fit to collinear orders' energies, with a classical Monte Carlo", "program": "The DFT code and UppASD 6.0.2", "known_error": "On oxides and fluorides with a U it was mostly too low, and came within a quarter of the measured ordering temperature for 7 of 9 in our first test but only 1 of 11 in a second, where it gave 0.1 to 2 times the measured one, and it was far too high for a ferromagnetic iodide."}, "notes": ["These values belong to the calculated collinear order, which may well not be the real one, and another order would have others.", "The couplings are from the energies of collinear orders, with the relaxed crystal held. 16 runs were made, in cells of up to 48 atoms. The k-meshes have 18 to 36 points.", "The model leaves out anisotropy, which can hold a collinear order against a small gain.", "The Curie–Weiss temperature is much rougher than an ordering temperature, and can have the wrong sign where couplings compete.", "A coupling's neighbours are the number of such pairs that an atom of its first site has, on average.", "With the same couplings, quantum spins S would have mean-field and Curie–Weiss temperatures (S + 1)/S times as large as these classical ones.", "With a U the couplings and magnons may still be too strong. Classical spins order too low, which can hide that in the temperature.", "The remaining notes are on the crystal's structure and ground state.", "In our tests on oxides, the gap in r²SCAN with a U missed measured ones by 0.5 eV on average, and was about as often too wide as too narrow.", "r²SCAN+U can choose the wrong magnetic order, or give one to a crystal that really has none."], "caution": "Some of these results are doubtful; see the notes after them.", "structure": {"cell": {"a": 15.334, "b": 4.902, "c": 8.765, "beta": 114.58}, "sites": [["Li", "8f", 0.1894, 0.1417, 0.0509], ["Co", "4a", 0, 0, 0], ["P", "8f", 0.1025, 0.3686, 0.313], ["O", "4e", 0, 0.5279, 0.25], ["O", "8f", 0.1004, 0.1525, 0.4373], ["O", "8f", 0.1044, 0.2339, 0.1569], ["O", "8f", 0.1783, 0.4189, 0.8872]], "relaxed_in": "r²SCAN+U (U = 2.3 eV on Co)", "starting_structure": "a calculated one from the Materials Project"}, "values": {"neel_temperature_K": null, "mean_field_temperature_K": null, "curie_weiss_temperature_K": -8.0, "model_keeps_the_order": false, "magnon_bandwidth_meV": null, "mean_spins_with_what_they_induce_μB": {"Co": 3.0}, "chief_couplings": [{"pair": "Co–Co", "distance_Å": 4.38, "neighbours": 2, "spins": "opposed", "J_meV": -1.02}, {"pair": "Co–Co", "distance_Å": 4.9, "neighbours": 2, "spins": "parallel", "J_meV": -0.01}, {"pair": "Co–Co", "distance_Å": 6.58, "neighbours": 4, "spins": "opposed", "J_meV": 0.0}]}, "ground_state": {"method": "r²SCAN+U", "program": "dft", "energy_above_hull_meV_per_atom": 25, "magnetic_order": "antiferromagnetic"}, "notes_on_the_results": {"notes": ["They are fitted to E = −Σ J e·e over pairs of unit vectors, so a positive J favours parallel spins. There are 7 couplings, out to 8.8 Å, which take in those of longer bonds. Of the couplings, 4 are too small to tell from none, and taken as none. The fit misses the energies by 0.00 meV per spin, where those energies span 2.1 meV per spin.", "All of one atom's couplings add up to: Co +2.00 meV. In such a sum each counts as positive where it favours this order. In the model, parallel spins lie 2.0 meV per spin above this order, with the structure held.", "Cooled in UppASD, the model ends in a spiral or canted state, 0.04 meV per spin below this order. That gain is 4.2% of the cooled state's energy. In that state the Co–Co pairs at 4.90 Å that are parallel in this order have a mean cosine of −1.00, and the Co–Co pairs at 6.58 Å that are opposed in this order have a mean cosine of +1.00.", "In a classical Monte Carlo (UppASD) the cooled state orders at 1.1 K, against 8.1 K in mean field. Since that state isn't the collinear order that was calculated, neither of its temperatures is given as a value. In one direction its order has next to no stiffness, since its layers or chains are hardly coupled or since couplings cancel, and a lone layer or chain of such spins never quite orders. So the Monte Carlo's figure is only an estimate: the temperature at which the order spreads across the finite sample that was simulated, or across one of its layers. Whether and where the real crystal orders would depend on its anisotropy and on quantum fluctuations, which are left out.", "The remaining notes are on the crystal's structure and ground state.", "Another structure of this formula, one from the Materials Project in space group P2_1, lies 16 meV per atom below the crystal."]}, "run_times": {"this_property": ["r²SCAN+U single point, 15 runs (spin-polarised): from 19 s (48 atoms, 18 k-points) to 81 s (48 atoms, 3×3×3 k-mesh) on 16 vCPUs (Intel Xeon), summing to 11 min.", "r²SCAN+U single point (24 atoms, 36 k-points, spin-polarised): 57 s on 4 vCPUs (Intel Xeon).", "UppASD, classical Heisenberg Monte Carlo temperature scan with the model's ground state (2 spins and 8 couplings per cell, supercells of some thousands of spins): 42 s on 16 vCPUs (AMD EPYC).", "Together these used 3.3 vCPU-hours."]}}